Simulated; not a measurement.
{"formula": "SrBi2Te4", "space_group": "Cmcm", "property": "spin–orbit splittings at the band edges", "method": {"name": "r²SCAN with spin–orbit coupling", "program": "dft", "known_error": "In our tests on 11 semiconductors with no atom heavier than tellurium, r²SCAN's split-off energies were typically 5% under the measured ones (in Carrier and Wei, arXiv:cond-mat/0403409), while its gaps are usually too narrow, and its spin splittings have had only one test against measurement (Sakano et al., arXiv:1205.3005)."}, "notes": ["The bands, and so the gap, were made self-consistent with spin–orbit coupling, with no atom moved.", "The remaining notes are on the crystal's structure and ground state.", "Without spin–orbit coupling, the gap in r²SCAN+rVV10 of a compound of Pb, Bi or Po can be far wider than the real one, as it is in PbTe and Bi₂Te₃.", "With spin–orbit coupling a gap in r²SCAN+rVV10 is usually too narrow, so it needn't be nearer the real one than the gap without."], "values": {"r²SCAN_gap_without_the_coupling_eV": 0.81, "r²SCAN_gap_with_the_coupling_eV": 0.0}, "structure": {"cell": {"a": 4.457, "b": 14.616, "c": 15.355}, "sites": [["Sr", "4c", 0, 0.1139, 0.25], ["Bi", "8f", 0, 0.3652, 0.0709], ["Te", "4a", 0, 0, 0], ["Te", "4c", 0, 0.4533, 0.25], ["Te", "8f", 0, 0.2745, 0.6167]], "relaxed_in": "r²SCAN+rVV10", "starting_structure": "a calculated one from the Alexandria database"}, "ground_state": {"method": "r²SCAN+rVV10", "program": "dft", "energy_above_hull_meV_per_atom": 74, "magnetic_order": "none"}, "notes_on_the_results": {"notes": ["With the coupling any gap is under 0.05 eV in this functional, so there are no band edges to tell of.", "The remaining notes are on the crystal's structure and ground state.", "Spin–orbit coupling takes the ground state's density of states at the Fermi level from 0.00 to 0.03 per eV per atom."]}, "run_times": {"this_property": ["r²SCAN single point, 2 runs (14 atoms): 20 s (24 k-points) and 44 s (80 k-points) on 4 vCPUs (Intel Xeon).", "r²SCAN single point with band energies (14 atoms, 48 k-points, bands at 70 k-points): 23 s on 16 vCPUs (Intel Xeon).", "r²SCAN single point with band energies (14 atoms, 48 k-points, bands at 19 k-points): 52 s on 4 vCPUs (Intel Xeon).", "r²SCAN+SOC single point with band energies (14 atoms, 40 k-points, with a search for the band edges over many further k-points): 19 s on 16 vCPUs (AMD EPYC).", "Together these used 19 vCPU-minutes."]}}